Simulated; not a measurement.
{"formula": "Cs2NaMoBr6", "space_group": "Fm-3m", "property": "effective masses", "method": {"name": "r²SCAN+U+rVV10 without spin–orbit coupling or phonons, as the bare bands' conductivity masses, averaged over each edge's carriers at 300 K", "program": "The DFT code and BoltzTraP2 26.3.1", "known_error": "We have no test on magnets, whose masses depend strongly on the functional and the U."}, "notes": ["The distance to the next band is the least at one k-point, among the states within 0.1 eV of the edge.", "The masses are averaged over magnetic domains.", "The moments are held in their order, which a real crystal may have lost at 300 K. Another order, even of nearly the same energy, can halve or double a heavy mass.", "These masses can depend strongly on the U, and with the same U two codes differed by a quarter in one of our tests. Real carriers in such a crystal may hop as small polarons, which are left out.", "The remaining notes are on the crystal's structure and ground state.", "r²SCAN+U+rVV10 can choose the wrong magnetic order, or give one to a crystal that really has none."], "caution": "The crystal's structure or ground state is in some doubt; see the notes after the results.", "values": {"electron_mass_mₑ": 0.83, "electron_density_of_states_mass_mₑ": 0.85, "effective_density_of_conduction_states_at_300_K_per_cm3": 2e+19, "distance_to_the_next_conduction_band_of_its_spin_eV": 0.28, "hole_mass_mₑ": 2.4, "hole_density_of_states_mass_mₑ": 3.3, "effective_density_of_valence_states_at_300_K_per_cm3": 1.5e+20, "distance_to_the_next_valence_band_of_its_spin_eV": 0.11}, "structure": {"cell": {"a": 10.935}, "sites": [["Cs", "8c", 0.25, 0.25, 0.25], ["Na", "4a", 0, 0, 0], ["Mo", "4b", 0.5, 0.5, 0.5], ["Br", "24e", 0.2607, 0, 0]], "relaxed_in": "r²SCAN+U+rVV10 (U = 2.7 eV on Mo)", "starting_structure": "a calculated one from the Materials Project"}, "ground_state": {"method": "r²SCAN+U+rVV10", "program": "dft", "energy_above_hull_meV_per_atom": 0, "magnetic_order": "antiferromagnetic"}, "notes_on_the_results": {"notes": ["The magnetic cell is twice as large as the crystal's primitive cell. That folds the bands, so the next band can be the same one, brought from another wavevector.", "The remaining notes are on the crystal's structure and ground state.", "The gap in r²SCAN+U+rVV10 may be too narrow, but a U on Mo or W can also open a gap in a crystal that is really a metal."]}, "run_times": {"this_property": ["r²SCAN+U+rVV10 single point with band energies, 5 runs (20 atoms, 64 k-points, spin-polarised): from 19 s (bands at 18 k-points) to 2.1 min (bands at 320 k-points) on 16 vCPUs (AMD EPYC), summing to 5.0 min.", "BoltzTraP2, band interpolation and Boltzmann transport (20 atoms, 18 bands, 221 irreducible k-points): 4 s on 4 vCPUs (AMD EPYC).", "Together these used 80 vCPU-minutes."]}}